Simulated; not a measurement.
{"formula": "BiPdSbO6", "space_group": "P312", "property": "large polarons", "method": {"name": "r²SCAN, by Fröhlich's model and Feynman's solution of it, from the band masses, the Born charges and the vibrations at Γ", "program": "dft", "known_error": "In our tests on six simple semiconductors and halides, the electrons' coupling lay within 20% of the value that follows from measurements in five (listed by Devreese, arXiv:cond-mat/0004497) and was half of it in CuCl (whose measured phonon we took from memory), and holes, edges of d or f bands and compounds of Pb, Bi or Po weren't tested."}, "notes": ["Spin–orbit coupling is left out. Where an edge is made of the levels of Bi or Sb, other than s levels, it can change that carrier's mass severalfold, and the other values change with the mass.", "Masses are in electron masses, at the polar phonons' energy from each band edge, and α is the Fröhlich coupling. The model leaves out short-range forces, which can trap a carrier whatever its α.", "Here k is in the reciprocal vectors of the cell that is given.", "The remaining notes are on the crystal's structure and ground state.", "In our tests on compounds of Rh, Ir, Pd, Pt or Au with oxygen or a halogen, the gap in r²SCAN was typically 30 to 50% narrower than HSE06's, which may itself be too wide.", "With spin–orbit coupling a gap in r²SCAN is usually too narrow, so it needn't be nearer the real one than the gap without."], "caution": "Some of these results are doubtful; see the notes after them.", "values": {"electron_frohlich_coupling": 1.5, "electron_polaron_binding_meV": 66, "electron_polaron_mass_m_e": 0.81, "hole_frohlich_coupling": null, "hole_polaron_binding_meV": null, "hole_polaron_mass_m_e": null, "mean_longitudinal_polar_phonon_meV": 43}, "structure": {"cell": {"a": 5.238, "c": 4.995}, "sites": [["Bi", "1a", 0, 0, 0], ["Pd", "1d", "1/3", "2/3", 0.5], ["Sb", "1f", "2/3", "1/3", 0.5], ["O", "6l", -0.001, 0.364, 0.2809]], "relaxed_in": "r²SCAN", "starting_structure": "a calculated one, made by putting other elements into a structure from the Materials Project or the Crystallography Open Database and relaxing it with the learned potential PET-OMat"}, "ground_state": {"method": "r²SCAN", "program": "dft", "energy_above_hull_meV_per_atom": 0, "magnetic_order": "none"}, "notes_on_the_results": {"notes": ["ε∞ is 6.88 and ε₀ is 23.2, and 1/ε∞ − 1/ε₀, as a mean over directions, is 0.102. The longitudinal polar modes that screen most lie between 17 and 80 meV. One mean stands for them only roughly.", "Electrons, at a point near k = (0.33, 0.33, 0.35): the conductivity mass is 0.61, and α uses ⟨√m⟩² = 0.61. Summed over the polar modes, α is 1.50, and with a mean phonon of 43 meV the length √(ħ/2mω) is 12.0 Å. The polaron is bound by 65.8 meV, and its mass is 0.81.", "Holes, at a point near k = (0.65, −0.31, 0.08): the conductivity mass is 2.7, and α uses ⟨√m⟩² = 3.2. Summed over the polar modes, α is 3.32, and with a mean phonon of 43 meV the length √(ħ/2mω) is 5.2 Å. The polaron is bound by 151 meV, and its mass is 8.0. With the band's anisotropy, the coupling is taken to add to the polaron's mass as α = 4.45 would in a round band. By direction and band, the masses run from about 1.2 to 6.7 or more, so one mass stands for them only roughly. So heavy a carrier, with so short a length, may really be a small polaron, which this model doesn't describe. None of these numbers for the holes counts as a value, since in r²SCAN another valley at A, or a flat stretch of the band, lies within 0.05 eV of their edge, and the model leaves that out.", "With so narrow a calculated gap, ε∞ and a light band's mass can be far off, and the polarons' values with them."]}, "run_times": {"this_property": ["r²SCAN DFPT Γ-point phonons, permittivity and Born charges with their ground state (9 atoms, 150 k-points, further k-points of its own for the field's response): 29 s on 16 vCPUs (AMD EPYC).", "r²SCAN single point with band energies, 6 runs (9 atoms, 96 k-points): from 4 s (bands at 9 k-points) to 32 s (bands at 197 k-points) on 4 vCPUs (AMD EPYC), summing to 72 s.", "Together these used 13 vCPU-minutes."]}}